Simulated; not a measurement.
{"formula": "VSi2O6", "space_group": "Pbca", "property": "band gap and magnetic moments under pressure", "method": {"name": "r²SCAN+U (U = 1 eV on V), from cells of slightly less and more volume with the shape and atoms relaxed, at 0 K", "program": "dft", "known_error": "In our tests of r²SCAN on nine mostly stiff crystals without moments, the gap's dE/d ln V was on average 1.0 eV from the measured one and its dE/dP 7 meV per GPa, though a soft crystal's error per GPa can be many times that, and those tests say nothing of a magnet's slopes."}, "notes": ["The remaining notes are on the crystal's structure and ground state.", "r²SCAN+U can choose the wrong magnetic order, or give one to a crystal that really has none.", "A U can give moments to a compound with one d electron that really has none, as it does the metal SrVO₃, and VO₂, whose ions really pair."], "caution": "Some of these results are doubtful; see the notes after them.", "values": {"gap_slope_with_pressure_meV_per_GPa": 6.0, "gap_slope_with_log_volume_eV": -0.78, "least_direct_gap_slope_with_log_volume_eV": -0.82, "log_moment_slope_with_log_volume": -0.15, "hydrostatic_bulk_modulus_GPa": 130}, "structure": {"cell": {"a": 5.276, "b": 17.755, "c": 8.67}, "sites": [["V", "8c", 0.1183, 0.1254, 0.1475], ["Si", "8c", 0.0534, 0.7241, 0.6632], ["Si", "8c", 0.2109, 0.0244, 0.8342], ["O", "8c", 0.0128, 0.6938, 0.4906], ["O", "8c", 0.0435, 0.5552, 0.7456], ["O", "8c", 0.0693, 0.6825, 0.1796], ["O", "8c", 0.1821, 0.1952, 0.7343], ["O", "8c", 0.2071, 0.5677, 0.3211], ["O", "8c", 0.2195, 0.0569, 0.0095]], "relaxed_in": "r²SCAN+U (U = 1 eV on V)", "starting_structure": "a calculated one from the Alexandria database"}, "ground_state": {"method": "r²SCAN+U", "program": "dft", "energy_above_hull_meV_per_atom": 68, "band_gap_eV": 1.15, "magnetic_order": "ferromagnetic"}, "notes_on_the_results": {"notes": ["With 2% less and more volume (steps of 0.02 in ln V), and the shape and atoms relaxed, in the same magnetic order, the pressure changes by +2.67 and −2.54 GPa, which is a bulk modulus of 130 GPa. Each 1% of volume changes a by 0.29%, b by 0.33% and c by 0.38%.", "The r²SCAN+U gap changes by +16 meV when squeezed and by −15 meV when stretched, so dE/d ln V is −0.78 eV and dE/dP is 6.0 meV per GPa.", "The least direct gap changes by +18 meV when squeezed and by −15 meV when stretched, so its dE/d ln V is −0.82 eV and its dE/dP is 6.3 meV per GPa.", "The integral of the spin density's size, which is 0.13 μB per atom, changes by +0.31% when squeezed and by −0.27% when stretched, so d ln m/d ln V is −0.15. The net moment doesn't change.", "A small strain leads to a lower energy, so the structure may be unstable, and these results are for it with its symmetry kept.", "A slope of under 1 eV in the volume is within the method's error, so even its sign is unsure.", "The remaining notes are on the crystal's structure and ground state.", "Another structure of this formula, one from the Materials Project in space group P-1, lies 8 meV per atom below the crystal."]}, "run_times": {"this_property": ["r²SCAN+U relaxation in a fixed cell, 8 runs (72 atoms, 60 k-points, spin-polarised): from 3.6 min (4 steps) to 7.1 min (9 steps) on 16 vCPUs (Intel Xeon), summing to 46 min.", "r²SCAN+U single point with band energies, 3 runs (72 atoms, 60 k-points, spin-polarised): from 93 s to 2.6 min (both of those: bands at 28 k-points) on 16 vCPUs (Intel Xeon), summing to 6.3 min.", "Together these used 14 vCPU-hours."]}}